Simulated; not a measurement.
{"formula": "SrCrHO2", "space_group": "P4/mmm", "property": "magnetic ground state among collinear orders", "method": {"name": "r²SCAN", "program": "dft", "known_error": "On insulators without a U in our tests, it told rightly whether a magnet has a net moment or is an antiferromagnet in 124 of 135, missed measured ordered moments by 0.4 μB on average, and gave an order to 9 of 22 that really have none. Its competing phases and elements may have used any of our builds. Put on one zero, their energies agreed within 0.13 meV per atom in nine of ten, but about one magnetic run in fifty ended in another state."}, "notes": ["The moments are spins alone, and a site's is that within a sphere whose radius is about 0.4 of its atom's shortest bond."], "caution": "Some of these results are doubtful; see the notes after them.", "structure": {"cell": {"a": 3.928, "c": 3.55}, "sites": [["Sr", "1a", 0, 0, 0], ["Cr", "1d", 0.5, 0.5, 0.5], ["O", "2e", 0, 0.5, 0.5], ["H", "1c", 0.5, 0.5, 0]], "relaxed_in": "r²SCAN", "starting_structure": "a calculated one from the Materials Project"}, "values": {"magnetic_order": "antiferromagnetic", "kind_of_order_is_decided_in_this_method": true, "net_moment_μB_per_formula_unit": 0.0, "site_moments_μB": {"Cr": [2.11, -2.11]}, "list_of_orders": [{"order": "the ground state's order (spins opposed in all of the Cr–Cr pairs at 3.56 Å and all at 3.95 Å)", "energy_meV_per_magnetic_atom": -182}, {"order": "spins opposed in none of the Cr–Cr pairs at 3.56 Å and all at 3.95 Å", "energy_meV_per_magnetic_atom": -158}, {"order": "spins opposed in all of the Cr–Cr pairs at 3.56 Å and half at 3.95 Å", "energy_meV_per_magnetic_atom": -96}, {"order": "spins opposed in none of the Cr–Cr pairs at 3.56 Å and half at 3.95 Å", "energy_meV_per_magnetic_atom": -81}, {"order": "parallel spins", "energy_meV_per_magnetic_atom": 0}]}, "ground_state": {"method": "r²SCAN", "program": "dft", "energy_above_hull_meV_per_atom": 0}, "notes_on_the_results": {"notes": ["By their coarse meshes of k-points, the list's energies can be several meV off.", "Spins are opposed in all of the Cr–Cr pairs at 3.55 Å and in all at 3.93 Å. The spins form alternating (111) layers, 2.2 Å apart. The pairs that O bridges at over 140° are Cr–O–Cr at 3.93 Å (180°), all opposed.", "This is the lowest state found from eight collinear starts. The list's distances and energies, per Cr, are from rougher runs with fewer k-points, on the structure relaxed from parallel spins. With the two compared states relaxed and with the full k-points, this state lies 186 meV per Cr below parallel spins. The list leaves out further states, from −3.9 up. In the list, the state at 0 is a metal.", "Without a U, the gap in r²SCAN of a compound with moments on an open d shell can be several times too narrow."]}}